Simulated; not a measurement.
{"formula": "TlErS2", "space_group": "R-3m", "property": "orbital make-up of the electronic states", "method": {"name": "r²SCAN+rVV10, with Löwdin's projections of the states", "program": "our DFT code", "known_error": "In our tests on 61 crystals, our DFT code and VASP agreed within 0.05 eV on a centre and 1 point on a share nine times in ten, but another choice of orbitals often changes a share by 10 to 60% of itself, and typically moves a centre by 0.1 eV, or by 0.3 for an early metal's d and 0.7 for a metal's p."}, "notes": ["Our DFT code projects the states on free atoms' orbitals, made orthogonal by Löwdin's method, and our own script averages over energy, so counts and shares are approximate.", "A shell's centre is the mean energy of the middle 80% of its filled states, over all its element's atoms, and its marks are the means around their 10% and 90% points. Its count includes its share of the bonds, so a formally empty shell has one too.", "Energies are from the valence-band top, and states are counted down to −17 eV. A shell may have gaps between its marks, so its centre is a mean and needn't be a level. Weight in a distant band can pull a mark far out, and the centre too.", "The shares of the highest filled and the lowest empty state are means over any states that are degenerate with them. Those within 0.3 eV can differ, since a flatter band nearby can outweigh that state.", "The rest of the states lies in shells that aren't named, such as most elements' outer s, or in no orbital, as between the atoms. Most metals' empty p shells aren't projected on, so their neighbours' counts and shares take in part of that weight.", "The d shell of Er is wide enough to take in part of the neighbours' states, so its weight in the filled states can be too high.", "These states are calculated without spin–orbit coupling, which would split Tl 6p.", "The remaining notes are on the crystal's structure and ground state.", "Er is calculated as trivalent, with its 4f electrons held in the core, so their moment and levels are left out. Its PAW file is pslibrary's, regenerated with an added f projector that was set by agreement with VASP.", "The gap in r²SCAN+rVV10 is typically 20 to 30% too narrow, by our tests.", "With spin–orbit coupling a gap in r²SCAN+rVV10 is usually too narrow, so it needn't be nearer the real one than the gap without.", "The ground state's values with spin–orbit coupling are our DFT code's without it, plus the changes that VASP finds in r²SCAN, since our DFT code can't add it with our PAW files that hold 4f electrons in the core."], "caution": "The crystal's structure or ground state is in some doubt; see the notes after the results.", "structure": {"cell": {"a": 3.945, "c": 22.391}, "sites": [["Tl", "3a", 0, 0, 0], ["Er", "3b", 0, 0, 0.5], ["S", "6c", 0, 0, 0.2326]], "relaxed_in": "r²SCAN+rVV10", "starting_structure": "a measured one from the Crystallography Open Database"}, "values": {"filled_shells": {"Tl 6s": {"electrons_per_atom": 1.9, "centre_eV": -4.65, "lower_mark_eV": -6.4, "upper_mark_eV": -1.4}, "Tl 6p": {"electrons_per_atom": 0.9, "centre_eV": null, "lower_mark_eV": null, "upper_mark_eV": -2.3}, "Er 5d": {"electrons_per_atom": 1.8, "centre_eV": null, "lower_mark_eV": null, "upper_mark_eV": -1.8}, "S 3p": {"electrons_per_atom": 4.7, "centre_eV": -2.68, "lower_mark_eV": -4.4, "upper_mark_eV": -1.5}}, "shares_within_0.3_eV_of_the_valence_band_top_percent": {"S 3p": 77, "Tl 6s": 19, "Er 5d": 1, "Tl 6p": 1, "the rest": 2}, "shares_within_0.3_eV_of_the_conduction_band_bottom_percent": {"Tl 6p": 64, "S 3p": 14, "Er 5d": 6, "Tl 6s": 1, "the rest": 14}, "shares_of_the_highest_filled_state_percent": {"S 3p": 78, "Tl 6s": 20, "the rest": 2}, "shares_of_the_lowest_empty_state_percent": {"Tl 6p": 68, "S 3p": 18, "the rest": 14}}, "ground_state": {"method": "r²SCAN+rVV10", "program": "our DFT code", "energy_above_hull_meV_per_atom": 0, "magnetic_order_without_4f_moments": "none"}, "notes_on_the_results": {"notes": ["Part of Tl 6p lies far down, among the s bands, which pull its lower mark down to −12.6 eV, and can pull its centre too, which comes out at −5.23 eV, so neither is given as a value.", "Part of Er 5d lies far down, among the s bands, which pull its lower mark down to −12.5 eV, and can pull its centre too, which comes out at −4.17 eV, so neither is given as a value.", "The remaining notes are on the crystal's structure and ground state.", "The ground state's band edges weren't searched for again with spin–orbit coupling, so its gap with that may be too wide."]}, "run_times": {"this_property": ["Our DFT code, r²SCAN+rVV10 single point with density of states (4 atoms, 8×8×8 k-mesh, 16×16×16 k-mesh for the density of states): 7 s on 16 vCPUs (AMD EPYC)."]}}